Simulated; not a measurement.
{"formula": "Ga2BiAs", "space_group": "P-4m2", "property": "band gap", "method": {"name": "HSE06, without phonons or spin–orbit coupling, but for the values that name the coupling", "program": "dft", "known_error": "In our tests HSE06 closed several narrow gaps, of up to 0.3 eV, and an optical one of 0.75 eV. A zero can also be false where the real crystal has a lower symmetry."}, "caution": "The crystal's structure or ground state is in some doubt; see the notes after the results.", "values": {"band_gap_eV": 0.0, "band_gap_with_spin_orbit_eV": 0.0}, "structure": {"cell": {"a": 4.217, "c": 6.018}, "sites": [["Ga", "2g", 0, 0.5, 0.2746], ["Bi", "1a", 0, 0, 0], ["As", "1c", 0.5, 0.5, 0.5]], "relaxed_in": "r²SCAN+rVV10", "starting_structure": "a calculated one from the Materials Project"}, "ground_state": {"method": "r²SCAN+rVV10", "program": "dft", "energy_above_hull_meV_per_atom": 68, "band_gap_eV": 0.0, "band_gap_with_spin_orbit_eV": 0.0, "magnetic_order": "none"}, "notes_on_the_results": {"notes": ["The bands touch, cross or nearly do, so any gap is under 0.05 eV.", "The band edges aren't followed once the gap has closed, so how far the bands overlap or have crossed is unknown.", "When HSE06 is made self-consistent with spin–orbit coupling, any gap is still under 0.05 eV.", "The remaining notes are on the crystal's structure and ground state.", "Learned potentials relaxed some other structures of this formula and put them higher, and DFT didn't calculate them, so one may still be lower.", "The ground state's bands, in r²SCAN+rVV10, touch or overlap only slightly, and that functional can close a real gap."]}, "run_times": {"this_property": ["HSE06 single point with band energies (4 atoms, 245 k-points, bands at 3 k-points): 17 s on 16 vCPUs (AMD EPYC).", "HSE06+SOC single point with band energies, 2 runs (4 atoms, 245 k-points): 1.7 min (bands at 3 k-points) and 2.8 min (bands at 8 k-points) on 16 vCPUs (AMD EPYC).", "Together these used 77 vCPU-minutes."]}}